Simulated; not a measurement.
{"step": "CH3OH* → CH3* + OH*", "covered_by": "acac*, 3 in the cell, or 1.9 a nm²", "abbreviations": {"acac": "acetylacetonate, C5H7O2"}, "face": "Rh(111)", "about": "Part of a network of reactions for the thermal atomic layer deposition of Rh on itself. The slab was cut from the crystal at rev-vdW-DF2's lattice (a = 3.811 Å), and is 6.6 Å thick, with its lowest 50% of atoms held. In rev-vdW-DF2's tests of this slab with Cl, CO and an adatom, a finer k-mesh than the energies' moved an energy of adsorption by up to 0.01 eV (0.6%), a wider cell (where the site was the same) by 0.04 eV (2.1%), and more held layers by 0.06 eV (3.0%), where the percentages are of those energies' mean size. The clean slab has no moment in rev-vdW-DF2, but r²SCAN+rVV10 has a magnetic state that is 3 meV an atom lower, which isn't used.", "method": "Plane-wave PAW DFT in our DFT code. rev-vdW-DF2 made the structures and vibrations, from starts that learned potentials proposed, and r²SCAN+rVV10, optB88-vdW and RPBE are single points on those structures. optB88-vdW is close kin to rev-vdW-DF2, so their agreement shows little. RPBE has no dispersion, so it binds large fragments too weakly, to the slab and to each other. A star marks what is adsorbed. Energies are electronic, with no zero-point energy unless they say so. PET-MAD ran with D3 dispersion. The slab is Rh100, with its lowest 50 atoms held, in a cell of 1.57 nm² by 25 Å, with a dipole correction. Its k-mesh is 2×2 shifted for structures and 3×3 for energies, which are extrapolated from a Gaussian smearing of 0.2 eV. Each energy had a search for lower electronic states. rev-vdW-DF2's also tested for a magnet, and the other methods have spin only where it found one. In a bond or a structure the slab's atoms are marked (s) and the layer's (l), and z is from the slab's highest atom under the layer alone. Atoms count as bonded within 1.22 times the sum of their covalent radii plus 0.1 Å, and hollows of different stacking aren't told apart. Wavenumbers are with the slab held still, so by the reduced mass the stretch of a bond to one of its atoms is too low, by up to about half where that atom is much the lighter. The layer is held still too, so the stretch of a heavy atom's bond to one of its light atoms can be several times too low. The layer's copies are spectators, and whatever the equation names is added to them. Every structure has that same count, which stay whole on the slab but are arranged anew, and its energy is taken against the layer alone, as its own search arranged it, which needn't be the lowest way. What is added can squeeze the spectators into the rest of a small cell, which can cost more than on a wide face at this coverage. Only a metal atom that is added, bare or in a complex, may bond to spectators, and not if one of its ligands is their like. Any other bond to one counts as another species, and so as another step. Whether such a layer would form, or last at a process's temperature, isn't tested here. Each reactant and product is at its lowest found, in a cell of its own with the whole layer.", "the_layer_alone_in_rev-vdW-DF2": {"copies_by_their_bonds": {"C to 1 Rh (×3); O to 1 Rh; O to 2 Rh": 3}}, "search": "The learned potential PET-MAD began 18 scans and 40 guesses with the bonds half made, tried tops in 112 further arrangements of the spectators, and refined the lowest. DFT tried 2 of its lowest paths, and a lower one may exist. Moves between sites, of the spectators too, are taken to be faster than the step.", "known_errors": ["Against 15 barriers of small molecules on Ru, Rh, Ir and NiAl, derived from measurements (three are those of functionals that match molecular beams, one of them RPBE), the mean absolute error was 0.41 eV (46% of the mean size) in rev-vdW-DF2, 0.50 (55%) in r²SCAN+rVV10, 0.35 (39%) in optB88-vdW and 0.16 (18%) in RPBE. On average rev-vdW-DF2 put the 7 from the gas 0.56 eV (77%) too low, the 5 splittings on the surface 0.29 eV (31%) too low and the 3 recombinations 0.28 eV (22%) too high. In rev-vdW-DF2, 29 differences between them of over 0.2 eV (0.87 on average) were 58% off, and 86% had the right sign. So rev-vdW-DF2 missed our pass mark (0.2 eV and 25%, with differences under 50% off and 85% right in sign). RPBE met it. Trends between faces are barely tested. No measured case had a halogen, a precursor or a large ligand, or was on Mo or a silicide.", "That check is of clean faces. Among spectators only two values were checked, water's binding among O on Ru and CO's barrier to burning among O on Rh (with 0.44 of a layer, against the measured 0.5), and the mean absolute error was 0.18 eV (20% of the mean size) in rev-vdW-DF2, 0.33 (37%) in r²SCAN+rVV10, 0.18 (21%) in optB88-vdW and 0.27 (30%) in RPBE. These are too few for a pass.", "A lower arrangement may exist. A fragment that is no step's reactant has seldom had such a start.", "Of 161 random states and tops on covered faces, a search twice as long from another seed found one lower by over 0.1 eV for 29 (18%), by 1.12 eV at most, and only a higher one for 25. It found one for 1 of the 2 that had none.", "In 14 random cases with no spin in the narrower cells, VASP's r²SCAN+rVV10 gave the saddles' heights over their two ends within 0.008 eV of this program's on average (1.0% of their mean size), and 0.04 eV at worst."], "outcome": "The top is a saddle that was converged on DFT's forces, with a negative curvature along its mode. DFT relaxations from its two sides gave the structures before and after it. Those could stop at 0.05 eV/Å, so either may be a shelf and no true minimum.", "top_above_the_reactants_eV": {"covered": {"rev-vdW-DF2": 1.84, "r²SCAN+rVV10": 1.93, "optB88-vdW": 1.84, "RPBE": 2.02, "range": "0.18 eV, 9% of their mean size (0.09 eV without RPBE)"}, "clean": {"rev-vdW-DF2": 1.83, "r²SCAN+rVV10": 1.92, "optB88-vdW": 1.83, "RPBE": 1.99}}, "top_above_the_free_molecule_eV": {"covered": {"rev-vdW-DF2": 0.89, "r²SCAN+rVV10": 0.79, "optB88-vdW": 0.8, "RPBE": 1.98, "range": "1.19 eV, 107% of their mean size (0.10 eV without RPBE)", "signs": "agree"}, "clean": {"rev-vdW-DF2": 1.17, "r²SCAN+rVV10": 1.1, "optB88-vdW": 1.13, "RPBE": 1.96}}, "top_above_the_products_eV": {"covered": {"rev-vdW-DF2": 1.87, "r²SCAN+rVV10": 2.06, "optB88-vdW": 1.86, "RPBE": 1.83, "range": "0.23 eV, 12% of their mean size (0.20 eV without RPBE)"}, "clean": {"rev-vdW-DF2": 2.03, "r²SCAN+rVV10": 2.35, "optB88-vdW": 1.91, "RPBE": 1.76}}, "reaction_energy_eV": {"covered": {"rev-vdW-DF2": -0.03, "r²SCAN+rVV10": -0.13, "optB88-vdW": -0.02, "RPBE": 0.19, "range": "0.32 eV, of values near zero (0.11 eV without RPBE)", "signs": "differ, but only by RPBE's"}, "clean": {"rev-vdW-DF2": -0.21, "r²SCAN+rVV10": -0.43, "optB88-vdW": -0.08, "RPBE": 0.23}}, "rise_of_the_top_from_the_clean_face_eV": {"rev-vdW-DF2": -0.28, "r²SCAN+rVV10": -0.31, "optB88-vdW": -0.33, "RPBE": 0.01, "range": "0.34 eV, 146% of their mean size (0.05 eV without RPBE)", "signs": "too near zero to tell"}, "rates": {"about": "By transition-state theory, at kT/h over the highest in free energy of the top and the two sides, with no tunnelling, diffusion or count of equivalent paths. Where two fragments meet, a constant is per site, and is to be multiplied by both coverages. The adsorbate's atoms vibrate harmonically on a rigid slab, with imaginary modes and those under 50 cm⁻¹ raised to that, which understates the entropy of what is loosely bound. They leave out the layer's own vibrations and the entropy of its arrangements.", "°C": [200, 300, 400], "forward": {"rev-vdW-DF2_zero_point_change_to_the_top_eV": -0.12, "rev-vdW-DF2_prefactor_over_the_top_at_300_°C_per_s": "6.3e+12", "log10_rate_constant_per_s": {"rev-vdW-DF2": [-5.6, -2.3, 0.0], "r²SCAN+rVV10": [-6.5, -3.1, -0.7], "optB88-vdW": [-5.6, -2.3, 0.0], "RPBE": [-7.5, -3.9, -1.3], "range": [1.9, 1.6, 1.3], "range_without_RPBE": [0.9, 0.8, 0.7]}}, "backward": {"rev-vdW-DF2_zero_point_change_to_the_top_eV": -0.01, "rev-vdW-DF2_prefactor_over_the_top_at_300_°C_per_s": "9.1e+12", "log10_rate_constant_per_s": {"rev-vdW-DF2": [-6.9, -3.4, -1.0], "r²SCAN+rVV10": [-8.9, -5.1, -2.4], "optB88-vdW": [-6.7, -3.3, -0.8], "RPBE": [-6.5, -3.1, -0.7], "range": [2.4, 2.0, 1.7], "range_without_RPBE": [2.2, 1.8, 1.6]}}, "from_the_gas": {"about": "Of an ideal gas that is trapped at every collision, and then either leaves or takes this step, on 15 sites a nm². It assumes a free way to where the path begins, which may be a ready hole in the layer, so the real chance may be orders of magnitude lower.", "collisions_per_site_and_s_at_10_Pa": [14000.0, 13000.0, 12000.0], "log10_chance_per_collision_if_the_way_in_is_free": {"rev-vdW-DF2": [-13.1, -11.4, -10.2], "r²SCAN+rVV10": [-12.0, -10.5, -9.4], "optB88-vdW": [-12.2, -10.6, -9.5], "RPBE": [-24.7, -20.9, -18.3], "range": [12.7, 10.4, 8.9], "range_without_RPBE": [1.1, 0.9, 0.8]}}}, "in_rev-vdW-DF2": {"apart": {"CH3OH*": "O to 1 Rh", "CH3*": "C to 1 Rh", "OH*": "O to 2 Rh"}, "along_the_path": {"before": {"eV_against_the_top_on_the_structures_mesh": -1.85, "parting_C1–O5_Å": 1.44, "bonded": "O to 1 Rh"}, "top": {"eV_against_the_top_on_the_structures_mesh": 0.0, "parting_C1–O5_Å": 1.97, "bonded": "O to 2 Rh"}, "after": {"eV_against_the_top_on_the_structures_mesh": -1.53, "parting_C1–O5_Å": 2.86, "bonded": "C to 2 Rh; O to 2 Rh"}}, "at_the_top": {"bonds_to_the_slab_Å": {"O5–Rh(s)": [2.13, 2.28]}, "own_bonds_Å": {"C1–H2": 1.09, "C1–H3": 1.09, "C1–H4": 1.09, "O5–H6": 1.01}, "bader_charge_e": -0.1, "bader_charges_e": {"C1": 0.01, "H2": 0.06, "H3": 0.07, "H4": 0.09, "O5": -0.93, "H6": 0.6}, "work_function_eV": {"the_layer_alone": 4.37, "with_it": 4.17}, "wavenumbers_cm-1": "573i 109 134 145 208 254 365 669 776 980 1080 1106 1351 1384 2970 3031 3108 3151", "to_the_nearest_spectators_Å": ["H6–O(l) 1.68", "O5–H(l) 2.53", "H4–O(l) 2.60"], "structure_Å": "C1 0.00 0.00 2.54; H2 -0.64 -0.21 3.39; H3 1.02 -0.39 2.60; H4 -0.10 1.02 2.15; O5 -0.95 -1.50 1.68; H6 -0.22 -2.14 1.95; Rh(s) -1.62 -2.68 -0.15; Rh(s) -0.26 -0.37 0.02; O(l) 1.27 -2.92 1.90; H(l) -2.87 -0.12 2.54; O(l) 0.59 3.46 1.58"}}, "notes": ["Some of the clean face's values are from a cell of another width."], "run_times": ["a search for a fragment's layers with the learned potential PET-MAD (226 atoms): 5,466 s on 16 vCPUs (AMD EPYC).", "anneals by molecular dynamics, and relaxations with a learned potential, and not DFT (142 atoms): 129 s on one shared H100.", "relaxations with a learned potential, and not DFT (142 atoms): 2 s on one shared H100.", "rev-vdW-DF2 relaxation of a slab in our DFT code, 4 runs (142 atoms): 173 to 250 s each on 16 vCPUs (AMD EPYC).", "a run of our DFT code that needed more memory (142 atoms): 953 s on 16 vCPUs (AMD EPYC).", "rev-vdW-DF2 single point on a slab in our DFT code, with a search for lower electronic states (142 atoms): 484 s on 32 vCPUs (AMD EPYC).", "a search for a fragment's poses with the learned potential PET-MAD (106 atoms): 303 s on 16 vCPUs (AMD EPYC).", "a search for a step's saddles with the learned potential PET-MAD, 2 runs (106 to 148 atoms): 2,370 to 3,895 s each on 16 vCPUs (AMD EPYC).", "a search for a fragment's poses among spectators with the learned potential PET-MAD (148 atoms): 599 s on 16 vCPUs (AMD EPYC).", "rev-vdW-DF2 search for a saddle and its ends in our DFT code, with the learned potential PET-MAD choosing the steps (148 atoms): 1,783 s on 16 vCPUs (AMD EPYC).", "rev-vdW-DF2 single point on a slab in our DFT code, with a search for lower electronic states, 3 runs (142 to 148 atoms): 87 to 1,481 s each on 16 vCPUs (AMD EPYC).", "r²SCAN+rVV10 single point on a slab in our DFT code, with a search for lower electronic states, 2 runs (142 to 148 atoms): 516 to 613 s each on 16 vCPUs (AMD EPYC).", "optB88-vdW single point on a slab in our DFT code, with a search for lower electronic states, 2 runs (142 to 148 atoms): 153 to 175 s each on 16 vCPUs (AMD EPYC).", "RPBE single point on a slab in our DFT code, with a search for lower electronic states, 2 runs (142 to 148 atoms): 143 to 170 s each on 16 vCPUs (AMD EPYC).", "rev-vdW-DF2 force constants of an adsorbate by finite differences in our DFT code (148 atoms): 1,714 s on 16 vCPUs (AMD EPYC)."]}